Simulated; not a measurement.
{"step": "NbF* + H* → Nb* + HF*", "face": "NbSi₂(10-12)", "about": "Part of a network of reactions for the thermal atomic layer deposition of NbSi2 on itself. The slab was cut from the crystal at rev-vdW-DF2's lattice (a = 4.810, c = 6.607 Å), and is 7.6 Å thick, with its lowest 52% of atoms held and Si outermost. In rev-vdW-DF2 it had the lowest surface energy, by only 1 to 3%, of 24 endings of 6 low-index faces that aren't polar, each in its smallest cell, at chemical potentials midway between those of the film's equilibria with its two neighbouring solids. In rev-vdW-DF2's tests of this slab with Cl, CO and an adatom, a finer k-mesh than the energies' moved an energy of adsorption by up to 0.006 eV (0.5%), a wider cell (where the site was the same) by 0.01 eV (1.0%), and more held layers by 0.03 eV (2.5%), where the percentages are of those energies' mean size.", "method": "Plane-wave PAW DFT in our DFT code. rev-vdW-DF2 made the structures and vibrations, from starts that learned potentials proposed, and r²SCAN+rVV10, optB88-vdW and RPBE are single points on those structures. optB88-vdW is close kin to rev-vdW-DF2, so their agreement shows little, and RPBE has no dispersion, so it binds large fragments too weakly. A star marks what is adsorbed. Each fragment is alone in its cell on a clean face, where a film that grows is crowded and rough. Energies are electronic, with no zero-point energy unless they say so. The slab is Nb27Si60, with its lowest 45 atoms held, in a cell of 1.53 nm² by 25 Å, with a dipole correction. Its k-mesh is 2×2 shifted for structures and 3×3 shifted for energies, which are extrapolated from a Gaussian smearing of 0.2 eV. Each energy had a search for lower electronic states. rev-vdW-DF2's also tested for a magnet, and the other methods have spin only where it found one. Wavenumbers are with the slab held still, so by the reduced mass the stretch of a bond to one of its atoms is too low, by up to about half where that atom is much the lighter. Reactants and products are each at their lowest found, and apart, from runs that aren't among those timed here. Atoms count as bonded within 1.22 times the sum of their covalent radii plus 0.1 Å, and hollows of different stacking aren't told apart.", "search": "The learned potential PET-MAD began 18 scans and 40 guesses with the bonds half made, and refined the lowest, which it also tried at 24 other places. Another learned potential climbed from 32 copies of the lowest tops. DFT tried 2 of the lowest paths, and a lower one may exist. Moves between sites and conformers are taken to be faster than the step. One calculator jumped between all these structures, which is the likely cause of any warning on its trajectory's energy.", "known_errors": ["Against 15 barriers of small molecules on Ru, Rh, Ir and NiAl, derived from measurements (three are those of functionals that match molecular beams, one of them RPBE), the mean absolute error was 0.41 eV (46% of the mean size) in rev-vdW-DF2, 0.50 (55%) in r²SCAN+rVV10, 0.35 (39%) in optB88-vdW and 0.16 (18%) in RPBE. On average rev-vdW-DF2 put the 7 from the gas 0.56 eV (77%) too low, the 5 splittings on the surface 0.29 eV (31%) too low and the 3 recombinations 0.28 eV (22%) too high. In rev-vdW-DF2, 29 differences between them of over 0.2 eV (0.87 on average) were 58% off, and 86% had the right sign. So rev-vdW-DF2 missed our pass mark (0.2 eV and 25%, with differences under 50% off and 85% right in sign). RPBE met it. Trends between faces are barely tested. No measured case had a halogen, a precursor or a large ligand, or was on Mo or a silicide.", "In all 26 whole reactions that were checked against tabulated enthalpies (of metal halides, carbonyls and RuO₄), all four methods put the way from the gaseous precursor to the film too far uphill, by a mean 1.6 to 1.9 eV a molecule (47% to 57% of the mean size). Their spread doesn't show this error, and how it's shared among the steps is unknown.", "A random 162 steps were searched again on PET-MAD alone, about three times as hard and from another seed. In rev-vdW-DF2 its top was over 0.1 eV lower (about 14% of a typical barrier) in 24, and that much higher in 11. Only 10 of the lower ones were converged saddles that lead to the products, and those were at most 0.5 eV lower.", "As a test of the program alone, VASP made r²SCAN+rVV10 single points on the same structures for 1099 steps of smaller fragments without spin. Its barriers differed from our DFT code's by a mean 0.004 eV (0.6% of their mean size), and by at most 0.03."], "outcome": "On the lowest proposed path DFT couldn't converge this step's saddle, so the barrier is only an estimate, which may be too high or too low. The top is no stationary point: DFT relaxed it with its reacting coordinates held where PET-MAD's path was highest, and with springs on any other bond within the adsorbate that was about to part. ", "reaction_energy_eV": {"rev-vdW-DF2": 2.37, "r²SCAN+rVV10": 2.31, "optB88-vdW": 2.38, "RPBE": 2.29, "range": "0.09 eV, 4% of their mean size (0.07 eV without RPBE)", "signs": "agree"}, "in_rev-vdW-DF2": {"apart": {"NbF*": "Nb to 2 Nb and 5 Si", "H*": "H to 1 Nb and 1 Si", "Nb*": "Nb to 3 Nb and 6 Si", "HF*": "no bond to the slab"}, "at_the_top": {"bonds_to_the_slab_Å": {"Nb1–Si(s)": [2.47, 2.54, 2.61, 2.65, 2.75], "Nb1–Nb(s)": [3.06, 3.2]}, "own_bonds_Å": {"F2–H3": 0.94}, "bader_charge_e": 0.61, "bader_charges_e": {"Nb1": 0.68, "F2": -0.74, "H3": 0.67}, "work_function_eV": {"clean": 4.98, "with_it": 4.79}, "d_band_centre_of_the_bonded_atoms_when_clean_eV": 0.64, "largest_move_of_a_slab_atom_Å": 0.27, "wavenumbers_cm-1": "267i 90i 22i 47 102 121 176 212 3746"}}, "notes": ["In rev-vdW-DF2, optB88-vdW, RPBE the top lies below the reactants or the products, so the barrier is only the rise to the higher of those."], "notes_on_the_results": {"doubts": ["Nb* moves an atom of the slab by 0.81 Å, so it doesn't simply lie on the face as that was cut."]}, "run_times": ["a search for a fragment's poses with the learned potential PET-MAD (89 atoms): 151 s on 16 vCPUs (AMD EPYC).", "a search for a step's saddles with the learned potential PET-MAD (90 atoms): 2,213 s on 16 vCPUs (AMD EPYC).", "rev-vdW-DF2 search for a saddle and its ends in our DFT code, with the learned potential PET-MAD choosing the steps (90 atoms): 930 s on 16 vCPUs (AMD EPYC).", "rev-vdW-DF2 relaxation of a slab in our DFT code (87 atoms): 33 s on 16 vCPUs (AMD EPYC).", "rev-vdW-DF2 single point on a slab in our DFT code, with a search for lower electronic states, 3 runs (87 to 90 atoms): 16 to 180 s each on 16 vCPUs (AMD EPYC).", "r²SCAN+rVV10 single point on a slab in our DFT code, with a search for lower electronic states, 2 runs (87 to 90 atoms): 89 to 172 s each on 16 vCPUs (AMD EPYC).", "optB88-vdW single point on a slab in our DFT code, with a search for lower electronic states, 2 runs (87 to 90 atoms): 48 to 68 s each on 16 vCPUs (AMD EPYC).", "RPBE single point on a slab in our DFT code, with a search for lower electronic states, 2 runs (87 to 90 atoms): 24 to 34 s each on 16 vCPUs (AMD EPYC).", "searches for saddles and their ends with a learned potential, and not DFT (90 atoms): 38 s on one shared H100.", "rev-vdW-DF2 force constants of an adsorbate by finite differences in our DFT code (90 atoms): 230 s on 16 vCPUs (AMD EPYC)."]}